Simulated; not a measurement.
{"formula": "Tl2Te3", "space_group": "C2/c", "property": "lattice thermal conductivity", "of": {"temperature_K": 600}, "method": {"name": "the phonons' Boltzmann equation with three-phonon, four-phonon and isotope scattering, and wave-like tunnelling between branches, on forces from r²SCAN+rVV10", "program": "The DFT code, phono3py 4.13 and FourPhonon 1.3, with our own scripts for the force constants", "known_error": "In our tests near 300 K, some in PBEsol, crystals that were too anharmonic for this method or had imaginary modes came out at 0.3 to 4 times the measured value."}, "notes": ["An element's sites are numbered in the order in which the structure lists them.", "Wavevectors q are in the reciprocal axes of the conventional cell.", "The vibrations are calculated without spin–orbit coupling, which can shift them with such heavy atoms.", "The remaining notes are on the crystal's structure and ground state.", "Without spin–orbit coupling, a narrow gap in r²SCAN+rVV10 of a compound of Sb, Te, Hg or Tl can be too wide as well as too narrow.", "With spin–orbit coupling a gap in r²SCAN+rVV10 is usually too narrow, so it needn't be nearer the real one than the gap without."], "caution": "Some of these results are doubtful; see the notes after them.", "structure": {"cell": {"a": 13.274, "b": 6.563, "c": 7.997, "beta": 106.7}, "sites": [["Tl", "8f", 0.107, 0.1559, 0.4493], ["Te", "4e", 0, 0.6389, 0.25], ["Te", "8f", 0.1822, 0.3557, 0.0786]], "relaxed_in": "r²SCAN+rVV10", "starting_structure": "a calculated one from the Materials Project"}, "values": {"conductivity_W_per_m_K": null}, "ground_state": {"method": "r²SCAN+rVV10", "program": "dft", "energy_above_hull_meV_per_atom": 0, "magnetic_order": "none"}, "notes_on_the_results": {"notes": ["The conductivity isn't settled, since in displacements as large as thermal motion's at 600 K the cubic forces are 36.6% of the harmonic ones, and we trust force constants of the lattice at rest only up to 30%. The fitted force constants give no imaginary phonon.", "Its phonons' widths are on average 28.3% of their frequencies, counting none as over 100%, where we trust this perturbation theory only up to 8%. Without four-phonon scattering, whose calculated rates are unsure once they are so high, the mean width would be 18.1%. The solution itself came to 0.18 W/(m K), as a mean over directions. That and the figures below may be far off, and count as no values. In our tests, crystals that were too anharmonic mostly came out at 0.4 to 0.9 times their measured conductivities, but CuI at 4 times. The force constants were fitted to the forces in 142 randomly displaced supercells, with Born charges found by perturbation theory with r²SCAN.", "By direction, the solution came to 0.20 W/(m K) along a, 0.15 along b and 0.17 along c, and its principal values are 0.15, 0.16 and 0.24. The lowest lies along b.", "The heat capacity is 1.24 MJ/(m³ K). In displacements as large as classical thermal motion's, the cubic forces are 37% of the harmonic ones. The strongest bonds set that figure, which says little of a loosely held atom. Over all the modes, most of which carry little heat, the phonons' widths are on average 28.3% of their frequencies, and would be 18.1% without four-phonon scattering. Four-phonon collisions make 34% of the scattering of those that carry the heat.", "Half of the heat is carried by phonons below 15 cm⁻¹, and nine tenths below 73, in a spectrum that reaches 152 and whose widest gap runs from 119 to 146. Half is carried by free paths of over 1.3 nm, in modes that hold 0.98% of the heat capacity. Half is carried by phonons that are faster than 0.87 km/s, and half by those that live longer than 1.5 ps. These medians follow whichever modes still carry the heat, so more scattering can raise them.", "By frequency, in steps of 10 cm⁻¹ from zero, the shares of the heat are 24, 35, 12, 7, 5, 5, 1, 2, 2 and 2%, with 4% above 100. By branch, counted from the lowest at each wavevector, the first 6 carry 18, 21, 25, 4, 3 and 2%, and the other 24 together 28%.", "These are the 8 modes with the largest shares of the heat on this mesh of 990 wavevectors, each with its number of equivalent wavevectors, its frequency, speed and lifetime, and their joint share: branch 3 at q = (1/5, 0, 0), ×2, 11 cm⁻¹, 2.0 km/s, 12 ps, 3.8%; branch 3 at q = (0, 0, 1/9), ×2, 10 cm⁻¹, 2.0 km/s, 13 ps, 3.7%; branch 3 at q = (0, 1/11, 0), ×2, 12 cm⁻¹, 2.5 km/s, 6.2 ps, 2.7%; branch 2 at q = (0, 1/11, 0), ×2, 5 cm⁻¹, 1.1 km/s, 26 ps, 2.4%; branch 1 at q = (0, 0, 1/9), ×2, 5 cm⁻¹, 1.1 km/s, 27 ps, 2.2%; branch 3 at q = (1/5, 0, −1/9), ×2, 14 cm⁻¹, 2.2 km/s, 5.7 ps, 2.2%; branch 3 at q = (0, 1/11, 1/9), ×4, 14 cm⁻¹, 2.0 km/s, 4.1 ps, 2.0%; branch 2 at q = (1/5, 1/11, 0), ×4, 8 cm⁻¹, 1.2 km/s, 10 ps, 2.0%. The modes nearest Γ also stand for the longer waves that the mesh misses, so their shares, and those of the lowest frequencies, depend on the mesh. The four-phonon rates are sampled at random, so the lifetime and share of a mode that is scattered mostly that way can be far off.", "It would be 19% higher without four-phonon scattering, the same with one isotope of each element, and the same by relaxation times, which treat every collision as resisting the flow. Tunnelling between modes gives 67% of it, or 0.12 W/(m K), which is left out of the shares of the heat above. Our own correction for the longest sound waves, which phono3py's mesh samples poorly, gives 5% of the conductivity. In grains of 100 nm, whose walls scatter every phonon, it is 0.18 W/(m K), or 100% as much. That includes 0.12 W/(m K) of tunnelling, which was calculated again with the walls' scattering added to the modes' widths. Of the heat in those grains, tunnelling aside, half is carried below 16 cm⁻¹ and nine tenths below 76, and the lowest three branches carry 61%. With tunnelling, the conductivity within such a grain is 0.20 W/(m K) along a, 0.15 along b and 0.17 along c. Tunnelling isn't calculated again for the mean values without four-phonon scattering and with one isotope of each element, but is held at 0.12 W/(m K).", "By the fitted force constants, the lowest optical mode at Γ is 22 cm⁻¹, with 62% of its kinetic energy on Tl and 38% on Te (32% on Te2); and the lowest mode of the waves that double the cell, at the zone-boundary point q = (1, 0, 0), is 11 cm⁻¹, with 68% of its kinetic energy on Tl and 32% on Te (25% on Te2). Under 40 cm⁻¹ the fit can be off by tens of cm⁻¹, and can hide a weak instability. A mode can be low because its atoms are heavy, so these shares needn't show which atom is held most loosely.", "At 600 K its phonons are strongly damped. Heat then also shifts their frequencies, which is left out, and can change the value by a third or more.", "A separate calculation of its harmonic spectrum, by frozen waves, found no imaginary mode at its own wavevectors.", "The remaining notes are on the crystal's structure and ground state.", "Only estimates put some other structures of this formula higher, so one may still be lower. They rest partly on a stored DFT result in the DFT code's r²SCAN, shifted by a fit to the scale of the DFT code's r²SCAN+rVV10, and partly on a structure that a learned potential relaxed, and DFT didn't."]}, "run_times": {"this_property": ["Drawing of randomly displaced supercells: 2 s on 4 vCPUs (AMD EPYC).", "r²SCAN+rVV10 single point, 146 runs: from 5 s (30 atoms, 2×2×2 k-mesh) to 31 s (50 atoms, 12 k-points) on 16 vCPUs, summing to 35 min.", "r²SCAN DFPT permittivity and Born charges with their ground state (10 atoms, 72 k-points, 6×6×6 k-mesh for the density and further k-points of its own for the field's response): 2.2 min on 16 vCPUs (AMD EPYC).", "phono3py and FourPhonon, phonon Boltzmann transport with three-phonon scattering and randomly sampled four-phonon processes, after a fit of force constants to given forces (10 atoms, 990 three-phonon q-points): 6.2 min on 16 vCPUs (AMD EPYC).", "Together these used 12 vCPU-hours."]}}